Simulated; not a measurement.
{"formula": "Mg4SnGe", "space_group": "R-3m", "property": "band gap under pressure", "method": {"name": "r²SCAN, from cells of slightly less and more volume with the shape and atoms relaxed, at 0 K", "program": "dft", "known_error": "In our tests of r²SCAN on nine mostly stiff crystals without moments, the gap's dE/d ln V was on average 1.0 eV from the measured one and its dE/dP 7 meV per GPa, though a soft crystal's error per GPa can be many times that."}, "notes": ["The remaining notes are on the crystal's structure and ground state.", "With spin–orbit coupling a gap in r²SCAN is usually too narrow, so it needn't be nearer the real one than the gap without."], "caution": "Some of these results are doubtful; see the notes after them.", "values": {"gap_slope_with_pressure_meV_per_GPa": -15.7, "gap_slope_with_log_volume_eV": 0.79, "least_direct_gap_slope_with_log_volume_eV": -4.11, "hydrostatic_bulk_modulus_GPa": 50.4}, "structure": {"cell": {"a": 4.647, "c": 22.73}, "sites": [["Mg", "6c", 0, 0, 0.1279], ["Mg", "6c", 0, 0, 0.3785], ["Sn", "3a", 0, 0, 0], ["Ge", "3b", 0, 0, 0.5]], "relaxed_in": "r²SCAN", "starting_structure": "a calculated one from the Alexandria database"}, "ground_state": {"method": "r²SCAN", "program": "dft", "energy_above_hull_meV_per_atom": 18, "band_gap_eV": 0.2, "band_gap_with_spin_orbit_eV": 0.07, "magnetic_order": "none"}, "notes_on_the_results": {"notes": ["With 1% less and more volume (steps of 0.01 in ln V), and the shape and atoms relaxed, the pressure changes by +0.51 and −0.49 GPa, which is a bulk modulus of 50.4 GPa. Each 1% of volume changes a by 0.34% and c by 0.32%.", "The r²SCAN gap changes by −8 meV when squeezed and by +8 meV when stretched, so dE/d ln V is 0.79 eV and dE/dP is −15.7 meV per GPa.", "The least direct gap changes by +41 meV when squeezed and by −41 meV when stretched, so its dE/d ln V is −4.11 eV and its dE/dP is 81.5 meV per GPa.", "A slope of under 1 eV in the volume is within the method's error, so even its sign is unsure.", "Spin–orbit coupling more than halves the gap in r²SCAN, so these values, which leave it out, may be far off.", "The remaining notes are on the crystal's structure and ground state.", "In r²SCAN, a gap as narrow as this crystal's is often half the real one, or less."]}, "run_times": {"this_property": ["r²SCAN relaxation in a fixed cell, 5 runs (6 atoms, 256 k-points): from 9 s (1 step) to 12 s (3 steps) on 4 vCPUs (AMD EPYC), summing to 52 s.", "r²SCAN single point with band energies, 3 runs (6 atoms, 196 k-points, bands at 98 k-points): 12 to 13 s each on 4 vCPUs (AMD EPYC), summing to 37 s.", "Together these used 5.9 vCPU-minutes."]}}